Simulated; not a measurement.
{"material": "amorphous SiO₂", "defect": "interstitial Au", "method": "These results are calculated by density functional theory, in the hybrid HSE06 unless a key names another functional. The film is modelled by 6 periodic cells, with no surface, which were chosen from 12 for a low energy, a wide gap and few dangling bonds. First the learned potential PET-MAD-S 1.6 quenched them from the melt at about 80 K/ps, with springs to keep hot anions from pairing. r²SCAN then aged each by keeping whichever of over 100 local disturbances lowered it, and r²SCAN+rVV10 relaxed it to zero stress. Plain r²SCAN then relaxed its atoms once more. Each site is a random hollow of a cell. The film only relaxes about the defect, and isn't melted or annealed with it, so an impurity that was there during growth may be bonded otherwise. The search can move the defect by a bond or more, and to another place at each charge. Our plane-wave PAW DFT code relaxed each charge at fixed volume and spin, first in r²SCAN (500 eV) from distorted starts and from the neighbouring charges' structures, and then in HSE06 (450 eV) from the best of those, at the k-point (¼, ¼, ¼), with Γ too for the band edges. Spin–orbit coupling and zero-point motion are left out. Charged cells have Kumagai and Oba's correction, and vertical levels that of Gake et al., both in our own code, with the film's dielectric constants from perturbation theory in r²SCAN, at Γ in one to three of its cells.", "known_error": "In our tests, mostly on vacancies, H and main-group guests in oxides and nitrides, a site's thermodynamic level in HSE06 moved by 0.05 eV in VASP at the same structures (root mean square), by 0.2 in a cell four times as large, and by 0.2 with 60% more starts, which moved a mean of six sites by 0.1. Most hardly moved, and a few by 1 eV or more. Those starts moved HSE06's vertical levels by 0.4 eV, and formation energies in both HSE06 and r²SCAN by 0.2, apart from two sites in Si₃N₄. Where we compared them, HSE06's gaps of such cells lay from about 1.5 eV under measured ones (SiO₂ and AlN) to about 1 over (Nb₂O₅), so whether a level near an edge is in a real film's gap isn't settled.", "check_against_measurements": "In HSE06, eleven vertical levels in amorphous oxides were 0.9 eV from measured absorption, photoemission and detrapping energies (root mean square), which misses our bar of 0.6, though an absorption also has the attraction that these leave out. The error in a change was 1.2 eV, against 2.1 for predicting none. HSE06's thermodynamic levels in two silicate glasses failed against redox potentials in melts: under 80% of pairs were in order, and changes were worse than predicting none. A melt compensates each charge and these cells don't, and the errors follow the defect's charge, by about 1 eV for each unit.", "warnings": ["Some of these results are doubtful; see the notes after them."], "definitions": "A level is the Fermi level at which two relaxed charges are equal in energy, whatever barrier lies between them. A vertical level keeps the atoms of its first charge, and has no attraction between electron and hole. Each method's edges are its own highest filled and lowest empty levels of the same cell with nothing added. They can be tail states, and they and the film's own traps can lie on the miscoordinated atoms that a fast quench leaves. U is the level at which a charge gains an electron less that at which it loses one. It is given only at sites where every carrier is on or beside the defect, and the spin on the Au changes in both steps with no bond between anions made or broken, so its mean needn't be the difference of the mean levels. A carrier counts as spread if under about half of it lies in a sphere of 15 atoms' volume. So small a cell can't hold a shallow, hydrogen-like state. A state with no unpaired electron is spin-restricted. Each method has its own state of each charge, which is the lowest that it found, except that one with a spread carrier has to be 0.7 eV lower to count, and one with a carrier trapped elsewhere 0.5 eV. Charges that weren't tried can be lower, as the film itself can trap further carriers. A bond is any contact within 0.45 Å of the covalent radii's sum that no third atom bridges at over 80°. Formation energies have the Fermi level at the method's own valence edge, and exchange atoms with fcc Au. They leave out what the glass itself gained, where undoing the defect shows a gain. If the Au held all the change, its formal valence would be the charge.", "charges_tried": ["+2", "+1", "0", "−1"], "charges_left_out_as_too_large_for_the_cell": ["+3"], "sites": 6, "levels": [{"charges": "+2/+1", "above_valence_edge_in_hse06_ev": {"mean": -0.13, "standard_deviation": 0.18, "sites": 6}, "below_conduction_edge_in_hse06_ev": {"mean": 7.62, "standard_deviation": 0.15, "sites": 6}, "above_valence_edge_by_site_in_hse06_ev": [0.21, -0.09, -0.25, -0.19, -0.32, -0.12], "above_valence_edge_in_r2scan_ev": {"mean": -0.76, "standard_deviation": 0.14, "sites": 6}, "notes_on_hse06": ["At 5 of the 6 sites it lies below the valence edge, so charge +2 is at best metastable."]}, {"charges": "+1/0", "above_valence_edge_in_hse06_ev": {"mean": 3.71, "standard_deviation": 0.31, "sites": 6}, "below_conduction_edge_in_hse06_ev": {"mean": 3.78, "standard_deviation": 0.34, "sites": 6}, "above_valence_edge_by_site_in_hse06_ev": [3.34, 3.37, 3.64, 3.9, 3.88, 4.12], "above_valence_edge_in_r2scan_ev": {"mean": 2.92, "standard_deviation": 0.34, "sites": 6}}, {"charges": "0/−1", "above_valence_edge_in_hse06_ev": {"mean": 5.0, "standard_deviation": 0.48, "sites": 6}, "below_conduction_edge_in_hse06_ev": {"mean": 2.49, "standard_deviation": 0.47, "sites": 6}, "above_valence_edge_by_site_in_hse06_ev": [5.33, 5.39, 5.17, 5.17, 4.87, 4.09], "above_valence_edge_in_r2scan_ev": {"mean": 3.87, "standard_deviation": 0.41, "sites": 6}}, {"charges": "+1/−1", "above_valence_edge_in_hse06_ev": {"mean": 4.36, "standard_deviation": 0.14, "sites": 6}, "below_conduction_edge_in_hse06_ev": {"mean": 3.14, "standard_deviation": 0.15, "sites": 6}, "above_valence_edge_by_site_in_hse06_ev": [4.33, 4.38, 4.4, 4.54, 4.37, 4.1], "above_valence_edge_in_r2scan_ev": {"mean": 3.4, "standard_deviation": 0.14, "sites": 6}}], "vertical_levels": [{"from_charge": "+2", "to_charge": "+1", "above_valence_edge_in_hse06_ev": {"mean": 1.4, "standard_deviation": 0.45, "sites": 6}, "below_conduction_edge_in_hse06_ev": {"mean": 6.09, "standard_deviation": 0.42, "sites": 6}, "above_valence_edge_by_site_in_hse06_ev": [2.02, 1.93, 1.09, 1.15, 1.17, 1.02]}, {"from_charge": "+1", "to_charge": "+2", "above_valence_edge_in_hse06_ev": {"mean": -0.93, "standard_deviation": 0.07, "sites": 5}, "below_conduction_edge_in_hse06_ev": {"mean": 8.42, "standard_deviation": 0.07, "sites": 5}, "above_valence_edge_by_site_in_hse06_ev": [-0.89, null, -1.02, -0.85, -0.99, -0.89], "notes_on_hse06": ["At 5 of the 6 sites it lies within the valence band.", "At 1 of the 6 sites there is no value, as a carrier lay away from the defect, the orbital nearest the gap wasn't the defect's, the changed state wasn't found on it, or a calculation failed. The mean leaves such sites out."]}, {"from_charge": "+1", "to_charge": "0", "above_valence_edge_in_hse06_ev": {"mean": 6.12, "standard_deviation": 0.66, "sites": 6}, "below_conduction_edge_in_hse06_ev": {"mean": 1.37, "standard_deviation": 0.68, "sites": 6}, "above_valence_edge_by_site_in_hse06_ev": [6.08, 4.9, 6.07, 6.63, 6.32, 6.74]}, {"from_charge": "0", "to_charge": "+1", "above_valence_edge_in_hse06_ev": {"mean": 1.96, "standard_deviation": 0.38, "sites": 6}, "below_conduction_edge_in_hse06_ev": {"mean": 5.53, "standard_deviation": 0.38, "sites": 6}, "above_valence_edge_by_site_in_hse06_ev": [2.1, 1.51, 2.45, 1.5, 2.04, 2.17]}, {"from_charge": "0", "to_charge": "−1", "above_valence_edge_in_hse06_ev": {"mean": 6.32, "standard_deviation": 0.16, "sites": 6}, "below_conduction_edge_in_hse06_ev": {"mean": 1.17, "standard_deviation": 0.16, "sites": 6}, "above_valence_edge_by_site_in_hse06_ev": [6.43, 6.09, 6.53, 6.27, 6.21, 6.41]}, {"from_charge": "−1", "to_charge": "0", "above_valence_edge_in_hse06_ev": {"mean": 3.21, "standard_deviation": 0.78, "sites": 6}, "below_conduction_edge_in_hse06_ev": {"mean": 4.29, "standard_deviation": 0.78, "sites": 6}, "above_valence_edge_by_site_in_hse06_ev": [3.19, 3.83, 3.61, 3.68, 3.23, 1.69]}], "u_by_charge_in_hse06_ev": {"+1": {"mean": 3.84, "standard_deviation": 0.45, "sites": 6}, "0": {"mean": 1.29, "standard_deviation": 0.76, "sites": 6}}, "states_in_hse06": [{"charge": "+2", "sites_by_where_its_carriers_lie": {"on or beside the defect": 6}, "sites_where_it_is_the_lowest_of_the_charges_tried_somewhere_in_the_gap": 1, "sites_by_unpaired_electrons": {"1": 6}, "sites_by_element_with_most_spin": {"Au": 6}, "spin_on_the_added_Au_where_the_state_has_unpaired_electrons": {"mean": 0.61, "standard_deviation": 0.02, "sites": 6}, "bonds_of_the_added_Au": {"O": {"mean_number": 3.5, "mean_length_angstrom": 2.18}}, "formation_energy_in_r2scan_ev": {"mean": 0.92, "standard_deviation": 0.29, "sites": 6}}, {"charge": "+1", "sites_by_where_its_carriers_lie": {"on or beside the defect": 6}, "sites_where_it_is_the_lowest_of_the_charges_tried_somewhere_in_the_gap": 6, "sites_by_unpaired_electrons": {"0": 6}, "bonds_of_the_added_Au": {"O": {"mean_number": 1.8, "mean_length_angstrom": 2.13}}, "formation_energy_in_r2scan_ev": {"mean": 0.16, "standard_deviation": 0.34, "sites": 6}}, {"charge": "0", "sites_by_where_its_carriers_lie": {"on or beside the defect": 6}, "sites_where_it_is_the_lowest_of_the_charges_tried_somewhere_in_the_gap": 5, "sites_by_unpaired_electrons": {"1": 6}, "sites_by_element_with_most_spin": {"Au": 6}, "spin_on_the_added_Au_where_the_state_has_unpaired_electrons": {"mean": 0.79, "standard_deviation": 0.05, "sites": 6}, "formation_energy_in_r2scan_ev": {"mean": 3.08, "standard_deviation": 0.03, "sites": 6}}, {"charge": "−1", "sites_by_where_its_carriers_lie": {"on or beside the defect": 6}, "sites_where_it_is_the_lowest_of_the_charges_tried_somewhere_in_the_gap": 6, "sites_by_unpaired_electrons": {"0": 6}, "bonds_of_the_added_Au": {"Si": {"mean_number": 1.0, "mean_length_angstrom": 2.4}}, "formation_energy_in_r2scan_ev": {"mean": 6.95, "standard_deviation": 0.41, "sites": 6}}], "film": {"cells": 6, "atoms_in_a_cell": {"O": 72, "Si": 36}, "atoms_of_all_its_cells_by_number_of_bonds_in_r2scan": {"O": {"2": 432}, "Si": {"4": 216}}, "density_in_r2scan_rvv10_g_per_cm3": 2.26, "static_dielectric_constant_in_r2scan": 3.8, "electronic_dielectric_constant_in_r2scan": 2.14, "gap_in_hse06_ev": 7.49, "gap_in_r2scan_ev": 6.37, "cells_found_to_trap_one_hole_stably_with_nothing_added_in_hse06": "2 of 6", "cells_found_to_trap_one_electron_stably_with_nothing_added_in_hse06": "1 of 6"}, "notes_on_the_results": {"warnings": ["HSE06 often shares a hole between two O in silica, as at five of our six sites of Al there, where spin resonance finds it on one."]}, "run_times": ["a batch of r²SCAN relaxations in our DFT code, 157 runs (108 to 109 atoms): 14 to 809 s each on 16 vCPUs (AMD EPYC, Intel Xeon).", "a batch of r²SCAN single points in our DFT code, 6 runs (108 atoms): 9 to 12 s each on 16 vCPUs (AMD EPYC).", "a batch of HSE06 relaxations in our DFT code, 43 runs (108 to 109 atoms): 28 to 707 s each on 16 vCPUs (AMD EPYC).", "a batch of HSE06 single points in our DFT code, 12 runs (108 to 109 atoms): 28 to 4,181 s each on 16 vCPUs (AMD EPYC)."]}